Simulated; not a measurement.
{"formula": "Cu2InGaTe2Se2", "space_group": "C2", "property": "point defect", "of": {"defect": "N on Te's site"}, "method": {"name": "HSE06 supercell at one k-point, with the atoms held where r²SCAN+rVV10 left them after a search in PBEsol, and corrected for its size", "program": "VASP 6.6.1, with our DFT code for the band gap and the permittivities, and pydefect 0.10.1 for the correction", "known_error": "Only two deep acceptors' levels were checked, which were 0.06 and 0.13 eV deeper than measured."}, "notes": ["Charges from +1 to −1 were calculated, in a supercell of 48 atoms whose images lie 11.0 Å apart. There, at one mean-value k-point, away from Γ, VASP relaxed seven defect structures with PBEsol, and then, with r²SCAN+rVV10, the best at each charge that the defect held. A relaxation stops, often at its first step in the second functional, once it is predicted to gain under 4 meV more in the first or 8 meV in the second, and that gain is counted. One that runs out of steps may have up to 50 meV left. The size correction (after Kumagai and Oba) uses a static permittivity of 12.0 to 12.6 by axis, from our DFT code's perturbation theory with r²SCAN. That functional gives this crystal a direct gap of only 0.38 eV, so the permittivity is a rough one, from a coarse k-mesh that avoids the points of high symmetry.", "Only the nearest neighbours are listed, so longer bonds may be left out.", "A shallow level's depth isn't the hybrid's own, since the model takes its mass and permittivity from the study in r²SCAN.", "The remaining notes are on the crystal's structure and ground state.", "r²SCAN+rVV10 puts Cu's and Ag's filled d levels too high, so such a compound's gap is typically 0.6 to 1.1 eV too narrow, and can close.", "With spin–orbit coupling a gap in r²SCAN+rVV10 is usually too narrow, so it needn't be nearer the real one than the gap without."], "caution": "Some of these results are doubtful; see the notes after them.", "values": {"host_band_gap_eV": 0.97, "stable_charges": [0, -1], "transition_levels": [{"charges": "0/-1", "above_valence_band_eV": 0.03, "below_conduction_band_eV": 0.94, "kind": "shallow acceptor"}]}, "structure": {"cell": {"a": 8.336, "b": 11.744, "c": 5.893, "beta": 134.89}, "sites": [["Cu", "2a", 0, 0, 0], ["Cu", "2b", 0, 0.2748, 0.5], ["In", "2a", 0, 0.5055, 0], ["Ga", "2b", 0, 0.769, 0.5], ["Te", "4c", 0.2236, 0.1433, 0.9858], ["Se", "4c", 0.2354, 0.8826, 0.4725]], "relaxed_in": "r²SCAN+rVV10", "starting_structure": "a calculated one from the Materials Project"}, "ground_state": {"method": "r²SCAN+rVV10", "program": "our DFT code", "energy_above_hull_meV_per_atom": 34, "magnetic_order": "none"}, "notes_on_the_results": {"notes": ["VASP then ran HSE06 on two of the defect's structures and on the perfect cell, with the atoms held. Those are the states that were stable in r²SCAN or might become so, and the hybrid hasn't tested any other charge. The valence-band top is the perfect cell's highest level, moved by r²SCAN's step from its k-point to the true top, and the gap of 1.0 eV is HSE06's by our DFT code. These values leave out spin–orbit coupling, which narrows the ground state's gap by 0.11 eV.", "As the Fermi level rises through the gap, the defect's charge goes from 0 to −1. (0/−1) is shallow: no deeper state of its hole was found, and a hydrogen-like model with a calculated band mass of 0.35 free-electron masses binds it by roughly 0.031 eV. No positive state was found to be stable in the gap.", "Counting from the valence-band top, the study from r²SCAN+rVV10's energies, in the same gap, has (0/−1) shallow, about 0.031 eV from the valence-band top by a hydrogen-like model.", "At a charge of −1, it has 1 Ga at 1.92 Å, 2 Cu at 1.94 Å and 1 In at 2.16 Å, where Te had 2 Cu at 2.55 Å, 1 Ga at 2.61 Å and 1 In at 2.77 Å, and lies 0.3 Å off the site, and 2 Cu atoms have moved 0.8 to 0.9 Å towards the defect's site.", "In HSE06 some of the charge is in a band at a charge of 0, so that state is left out.", "At a charge of −1, HSE06 leaves a force of 0.9 eV/Å, net of any in the perfect cell, on an atom, so that state might gain up to some tenths of an eV by relaxing.", "These further numbers aren't settled. A state at a charge of 0 isn't counted, since some of the charge is in a band. If it is counted, then by HSE06's own states, at 0 and −1, (0/−1) lies 0.01 eV above the valence-band top. The energy of so spread a hole depends on the cell. At its one k-point, the perfect crystal's highest filled level lies 0.16 eV below the valence-band top, and the hole gains up to 0.11 eV by exchange with itself."]}, "run_times": {"this_property": ["Our DFT code, r²SCAN single point, 2 runs (8 atoms): 21 s (48 k-points) and 23 s (200 k-points) on 4 vCPUs.", "Our DFT code, r²SCAN single point with band energies (8 atoms, 128 k-points, bands at 180 k-points): 18 s on 16 vCPUs (AMD EPYC).", "Our DFT code, r²SCAN single point with band energies, 2 runs (8 atoms): 15 s (128 k-points, bands at 5 k-points) and 19 s (112 k-points, bands at 4 k-points) on 4 vCPUs.", "Our DFT code, HSE06 single point with band energies (8 atoms, 75 k-points, bands at 2 k-points): 2.3 min on 16 vCPUs (AMD EPYC).", "Our DFT code, HSE06 single point (8 atoms, 75 k-points): 77 s on 16 vCPUs (AMD EPYC).", "Our DFT code, r²SCAN DFPT permittivity and Born charges with their ground state (8 atoms, 45 k-points): 8.3 min on 4 vCPUs (Intel Xeon 6975P-C).", "Our DFT code, r²SCAN DFPT Γ-point phonons with their ground state (8 atoms, 45 k-points): 45 min on 4 vCPUs (Intel Xeon 6975P-C).", "pydefect, finite-size charge corrections, 7 runs: 2 to 3 s each on 4 vCPUs (AMD EPYC), summing to 15 s.", "Its runs, timed or not, include those on the perfect crystal, and the semilocal search for the defect's structures."]}}